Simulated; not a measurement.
{"formula": "CaNi6Ge4", "space_group": "P-6m2", "property": "plasma frequency and Fermi velocity", "method": {"name": "r²SCAN", "program": "The DFT code and BoltzTraP2 26.3.1", "known_error": "In our tests on 28 metals, its plasma frequencies missed the measured ones by 13% in the median and were mostly too high, most of all in the magnets Fe and FeSn, at 1.7 and 2.6 times the measured."}, "notes": ["BoltzTraP2 interpolated the bands from 14280 irreducible k-points. The sums over the Fermi surface are at 300 K, without spin–orbit coupling. The plasma frequency is Drude's, unscreened. All electrons are taken to have one mean free path λ, which isn't calculated. Correlations that make electrons heavier are left out."], "values": {"plasma_frequency_eV": 3.16, "rms_fermi_velocity_1e5_m_per_s": 3.39, "resistivity_times_mean_free_path_1e-16_ohm_m2": 18.9, "lowest_plasma_frequency_eV": 2.85, "highest_plasma_frequency_eV": 3.71, "resistivity_times_mean_free_path_along_best_axis_1e-16_ohm_m2": 14.1, "resistivity_times_mean_free_path_along_worst_axis_1e-16_ohm_m2": 22.7}, "structure": {"cell": {"a": 6.773, "c": 3.734}, "sites": [["Ca", "1a", 0, 0, 0], ["Ni", "3j", 0.5371, 0.4629, 0], ["Ni", "3k", 0.207, 0.793, 0.5], ["Ge", "1c", "1/3", "2/3", 0], ["Ge", "3k", 0.8086, 0.1914, 0.5]], "relaxed_in": "r²SCAN", "starting_structure": "a calculated one from the Open Quantum Materials Database"}, "ground_state": {"method": "r²SCAN", "program": "dft", "energy_above_hull_meV_per_atom": 3, "magnetic_order": "none"}, "notes_on_the_results": {"notes": ["The plasma frequency is 2.85 eV in the ab plane and 3.71 along c, with a root mean square of 3.16. On their own k-mesh, these sums have 0.45 states per eV and atom at the Fermi level.", "The resistivity times λ is 22.7 × 10⁻¹⁶ Ω m² in the ab plane and 14.1 along c, with a harmonic mean of 18.9."]}, "run_times": {"this_property": ["r²SCAN single point with band energies (11 atoms, 396 k-points, bands at 56 k-points): 30 s on 4 vCPUs (AMD EPYC).", "r²SCAN single point with band energies, 29 runs (11 atoms, 396 k-points): from 15 s (bands at 140 k-points) to 50 s (bands at 1,098 k-points) on 16 vCPUs (AMD EPYC), summing to 17 min.", "BoltzTraP2, band interpolation and Boltzmann transport, 5 runs (11 atoms, 7 bands): from 6 s (56 irreducible k-points) to 47 s (1,875 irreducible k-points) on 4 vCPUs (AMD EPYC), summing to 79 s.", "BoltzTraP2, band interpolation and Boltzmann transport, 2 runs (11 atoms, 7 bands): 5.5 min (5,292 irreducible k-points) and 20 min (14,280 irreducible k-points) on 32 vCPUs (Intel Xeon).", "Together these used 18 vCPU-hours."]}}